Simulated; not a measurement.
{"material": "amorphous TiZnO₃ on GaN", "family": "amorphous insulators on GaN and silicon carbide", "design": {"channel": "GaN", "host": "Ti", "guest": "Zn", "share": 0.5, "nitrogen": 0}, "what": "one periodic stack of amorphous TiZnO₃ and GaN(0001), with two interfaces", "formula": "Ga120Ti24Zn24H18N120O81", "method": "Quenched from the melt with the learned potential PET-MAD, and partly relaxed in r²SCAN with the channel's inner planes held. The barriers use this stack's line-up, HSE06 edges for the channel, and dielectric-dependent PBE0 edges for the vibrating glass. The channel is two mirrored halves, whose backs are capped with hydrogen and face each other across a gap.", "check_against_measurements": {"summary": "Barriers for holes were compared with 18 photoemission values from three groups, mostly of simple oxides on GaN. A change of insulator within one group's values was 0.63 eV off, against 1.03 eV for predicting no change, but among the metal oxides alone it was hardly better than predicting no change. Barriers for electrons failed the same check (1.6 eV off, no better than no change), and oxynitrides, the interface's own dipole and the other properties are unchecked.", "properties": {"barrier for holes": {"bar": "missed, with an error in a change of 0.63 eV, where 0.5 was allowed and predicting no change gives 1.03", "least_change_taken_as_resolved": "0.65 eV"}}, "failed": {"barrier for electrons": "an error in a change of 1.63 eV, against a bar of 0.50 and 1.60 for predicting no change"}}, "known_limit": "Against 12 measured cases on GaN and SiC, ten of this method's conduction edges were within about 0.8 eV, as often high as low. MgO's was about 3 eV too low, and that of an oxide of Al and Ti 1.5 eV too high. So a change in the barrier for electrons between insulators was no better than predicting none.", "caveats": ["By our own rule, a cell is partly crystallised if its cations' strongest Bragg peak is over half a perfect crystal's. Glassy ones have 0.15 to 0.4 of it, and some lie between.", "The hybrid's gaps of these glasses can miss those of real films by about 2 eV either way. Silica's is 9.9 eV against a measured 8.9 (Afanas'ev and Stesmans, 2000), and MgO's barriers on GaN are 2.3 eV for holes and 0.1 for electrons, against a measured 1.2 and 2.8 (Supardan and colleagues, 2019)."], "against_photoemission": "This very pair wasn't compared. In the check's TiO₂ on GaN, the insulator's conduction edge over the channel's valence edge is 0.53 eV above one group's measured value, and the barrier for holes is 0.34 eV above one group's measured value. In the check's ZnO on GaN, the barrier for holes is 0.71 eV below one group's measured value. This design may miss by another amount.", "quench_ps": 15.0, "partly_crystallised": false, "strongest_bragg_peak_of_the_cations": 0.283, "barriers_ev": {"electrons": 1.047, "holes": 0.678}, "r2scan_gap_at_one_k_point_ev": 1.974, "largest_force_left_ev_angstrom": 0.062, "structure_from_learned_potential": {"lattice_angstrom": [[9.567, 5.524, 0.0], [-9.567, 5.524, 0.0], [0.0, 0.0, 46.253]], "sites_fractional": [["Ga", 0.0001, 0.5046, 0.6065], ["Ga", 0.1636, 0.8348, 0.6068], ["Ga", 0.9985, 0.0015, 0.6055], ["Ga", 0.1654, 0.3392, 0.6075], ["Ga", 0.3326, 0.6709, 0.6056], ["Ga", 0.3312, 0.1698, 0.6068], ["Ga", 0.4996, 0.5021, 0.6064], ["Ga", 0.6642, 0.8352, 0.6068], ["Ga", 0.4995, 0.0027, 0.6064], ["Ga", 0.6623, 0.3342, 0.6074], ["Ga", 0.8333, 0.6673, 0.6088], ["Ga", 0.832, 0.1693, 0.607], ["N", 0.1657, 0.6703, 0.5922], ["N", 0.3307, 0.0018, 0.5933], ["N", 0.1644, 0.1706, 0.5932], ["N", 0.3332, 0.5034, 0.5929], ["N", 0.4995, 0.8363, 0.5922], ["N", 0.4974, 0.3347, 0.5925], ["N", 0.6684, 0.6691, 0.5936], ["N", 0.8318, 0.0019, 0.593], ["N", 0.6657, 0.1696, 0.5929], ["N", 0.8309, 0.5012, 0.5937], ["N", 0.9969, 0.8332, 0.593], ["N", 0.9985, 0.3368, 0.593], ["Ga", 0.1665, 0.6672, 0.5503], ["Ga", 0.333, 0.0001, 0.5508], ["Ga", 0.1667, 0.1676, 0.5507], ["Ga", 0.3333, 0.5002, 0.5506], ["Ga", 0.5001, 0.8338, 0.5503], ["Ga", 0.4999, 0.3334, 0.5506], ["Ga", 0.6674, 0.6671, 0.5511], ["Ga", 0.8329, 0.0003, 0.5506], ["Ga", 0.6667, 0.1673, 0.5508], ["Ga", 0.8328, 0.5002, 0.5511], ["Ga", 0.9993, 0.8326, 0.5507], ["Ga", 0.9999, 0.3337, 0.5508], ["N", 0.0, 0.5, 0.5366], ["N", 0.1667, 0.8333, 0.5366], ["N", 0.0, 0.0, 0.5366], ["N", 0.1667, 0.3333, 0.5366], ["N", 0.3333, 0.6667, 0.5366], ["N", 0.3333, 0.1667, 0.5366], ["N", 0.5, 0.5, 0.5366], ["N", 0.6667, 0.8333, 0.5366], ["N", 0.5, 0.0, 0.5366], ["N", 0.6667, 0.3333, 0.5366], ["N", 0.8333, 0.6667, 0.5366], ["N", 0.8333, 0.1667, 0.5366], ["Ga", 0.0, 0.5, 0.4943], ["Ga", 0.1667, 0.8333, 0.4943], ["Ga", 0.0, 0.0, 0.4943], ["Ga", 0.1667, 0.3333, 0.4943], ["Ga", 0.3333, 0.6667, 0.4943], ["Ga", 0.3333, 0.1667, 0.4943], ["Ga", 0.5, 0.5, 0.4943], ["Ga", 0.6667, 0.8333, 0.4943], ["Ga", 0.5, 0.0, 0.4943], ["Ga", 0.6667, 0.3333, 0.4943], ["Ga", 0.8333, 0.6667, 0.4943], ["Ga", 0.8333, 0.1667, 0.4943], ["N", 0.1667, 0.6667, 0.4805], ["N", 0.3333, 1.0, 0.4805], ["N", 0.1667, 0.1667, 0.4805], ["N", 0.3333, 0.5, 0.4805], ["N", 0.5, 0.8333, 0.4805], ["N", 0.5, 0.3333, 0.4805], ["N", 0.6667, 0.6667, 0.4805], ["N", 0.8333, 1.0, 0.4805], ["N", 0.6667, 0.1667, 0.4805], ["N", 0.8333, 0.5, 0.4805], ["N", 0.0, 0.8333, 0.4805], ["N", 1.0, 0.3333, 0.4805], ["Ga", 0.1667, 0.6667, 0.4382], ["Ga", 0.3333, 1.0, 0.4382], ["Ga", 0.1667, 0.1667, 0.4382], ["Ga", 0.3333, 0.5, 0.4382], ["Ga", 0.5, 0.8333, 0.4382], ["Ga", 0.5, 0.3333, 0.4382], ["Ga", 0.6667, 0.6667, 0.4382], ["Ga", 0.8333, 1.0, 0.4382], ["Ga", 0.6667, 0.1667, 0.4382], ["Ga", 0.8333, 0.5, 0.4382], ["Ga", 0.0, 0.8333, 0.4382], ["Ga", 1.0, 0.3333, 0.4382], ["N", 0.0, 0.5, 0.4243], ["N", 0.1667, 0.8333, 0.4243], ["N", 0.0, 0.0, 0.4243], ["N", 0.1667, 0.3333, 0.4243], ["N", 0.3333, 0.6667, 0.4243], ["N", 0.3333, 0.1667, 0.4243], ["N", 0.5, 0.5, 0.4243], ["N", 0.6667, 0.8333, 0.4243], ["N", 0.5, 0.0, 0.4243], ["N", 0.6667, 0.3333, 0.4243], ["N", 0.8333, 0.6667, 0.4243], ["N", 0.8333, 0.1667, 0.4243], ["Ga", 0.0, 0.5, 0.382], ["Ga", 0.1667, 0.8333, 0.382], ["Ga", 0.0, 0.0, 0.382], ["Ga", 0.1667, 0.3333, 0.382], ["Ga", 0.3333, 0.6667, 0.382], ["Ga", 0.3333, 0.1667, 0.382], ["Ga", 0.5, 0.5, 0.382], ["Ga", 0.6667, 0.8333, 0.382], ["Ga", 0.5, 0.0, 0.382], ["Ga", 0.6667, 0.3333, 0.382], ["Ga", 0.8333, 0.6667, 0.382], ["Ga", 0.8333, 0.1667, 0.382], ["N", 0.1667, 0.6667, 0.3682], ["N", 0.3333, 1.0, 0.3682], ["N", 0.1667, 0.1667, 0.3682], ["N", 0.3333, 0.5, 0.3682], ["N", 0.5, 0.8333, 0.3682], ["N", 0.5, 0.3333, 0.3682], ["N", 0.6667, 0.6667, 0.3682], ["N", 0.8333, 1.0, 0.3682], ["N", 0.6667, 0.1667, 0.3682], ["N", 0.8333, 0.5, 0.3682], ["N", 0.0, 0.8333, 0.3682], ["N", 1.0, 0.3333, 0.3682], ["H", 0.3333, 1.0, 0.3461], ["H", 0.1667, 0.1667, 0.3461], ["H", 0.3333, 0.5, 0.3461], ["H", 0.5, 0.8333, 0.3461], ["H", 0.6667, 0.6667, 0.3461], ["H", 0.6667, 0.1667, 0.3461], ["H", 0.8333, 0.5, 0.3461], ["H", 0.0, 0.8333, 0.3461], ["H", 1.0, 0.3333, 0.3461], ["Ga", 0.0044, 0.5013, 0.0007], ["Ga", 0.1685, 0.835, 0.9999], ["Ga", 0.0029, 0.0022, 0.9994], ["Ga", 0.1706, 0.3365, 0.0013], ["Ga", 0.3343, 0.6684, 0.0019], ["Ga", 0.338, 0.1708, 0.9987], ["Ga", 0.5018, 0.502, 0.0002], ["Ga", 0.6687, 0.8361, 0.0015], ["Ga", 0.503, 0.0017, 0.9996], ["Ga", 0.6676, 0.3326, 0.9995], ["Ga", 0.8297, 0.6629, 0.9994], ["Ga", 0.8401, 0.1683, 0.0015], ["N", 0.1667, 0.6695, 0.0146], ["N", 0.3361, 0.0036, 0.0134], ["N", 0.1708, 0.1685, 0.0135], ["N", 0.3373, 0.5034, 0.0147], ["N", 0.5011, 0.8361, 0.0142], ["N", 0.503, 0.3352, 0.0137], ["N", 0.6672, 0.6679, 0.014], ["N", 0.8374, 0.0001, 0.0146], ["N", 0.6704, 0.1669, 0.0133], ["N", 0.8349, 0.4985, 0.0133], ["N", 0.9983, 0.8314, 0.0125], ["N", 0.0049, 0.3369, 0.015], ["Ga", 0.1663, 0.6671, 0.0565], ["Ga", 0.3338, 0.0008, 0.0557], ["Ga", 0.1675, 0.1667, 0.0559], ["Ga", 0.3342, 0.5004, 0.0565], ["Ga", 0.5002, 0.8341, 0.0563], ["Ga", 0.5002, 0.3333, 0.0559], ["Ga", 0.6667, 0.6666, 0.0561], ["Ga", 0.8344, 1.0, 0.0564], ["Ga", 0.667, 0.1667, 0.0559], ["Ga", 0.8335, 0.4996, 0.0558], ["Ga", 0.9996, 0.833, 0.0554], ["Ga", 0.0009, 0.3341, 0.0567], ["N", 0.0, 0.5, 0.07], ["N", 0.1667, 0.8333, 0.07], ["N", 0.0, 0.0, 0.07], ["N", 0.1667, 0.3333, 0.07], ["N", 0.3333, 0.6667, 0.07], ["N", 0.3333, 0.1667, 0.07], ["N", 0.5, 0.5, 0.07], ["N", 0.6667, 0.8333, 0.07], ["N", 0.5, 0.0, 0.07], ["N", 0.6667, 0.3333, 0.07], ["N", 0.8333, 0.6667, 0.07], ["N", 0.8333, 0.1667, 0.07], ["Ga", 0.0, 0.5, 0.1123], ["Ga", 0.1667, 0.8333, 0.1123], ["Ga", 0.0, 0.0, 0.1123], ["Ga", 0.1667, 0.3333, 0.1123], ["Ga", 0.3333, 0.6667, 0.1123], ["Ga", 0.3333, 0.1667, 0.1123], ["Ga", 0.5, 0.5, 0.1123], ["Ga", 0.6667, 0.8333, 0.1123], ["Ga", 0.5, 0.0, 0.1123], ["Ga", 0.6667, 0.3333, 0.1123], ["Ga", 0.8333, 0.6667, 0.1123], ["Ga", 0.8333, 0.1667, 0.1123], ["N", 0.1667, 0.6667, 0.1261], ["N", 0.3333, 1.0, 0.1261], ["N", 0.1667, 0.1667, 0.1261], ["N", 0.3333, 0.5, 0.1261], ["N", 0.5, 0.8333, 0.1261], ["N", 0.5, 0.3333, 0.1261], ["N", 0.6667, 0.6667, 0.1261], ["N", 0.8333, 1.0, 0.1261], ["N", 0.6667, 0.1667, 0.1261], ["N", 0.8333, 0.5, 0.1261], ["N", 0.0, 0.8333, 0.1261], ["N", 1.0, 0.3333, 0.1261], ["Ga", 0.1667, 0.6667, 0.1685], ["Ga", 0.3333, 1.0, 0.1685], ["Ga", 0.1667, 0.1667, 0.1685], ["Ga", 0.3333, 0.5, 0.1685], ["Ga", 0.5, 0.8333, 0.1685], ["Ga", 0.5, 0.3333, 0.1685], ["Ga", 0.6667, 0.6667, 0.1685], ["Ga", 0.8333, 1.0, 0.1685], ["Ga", 0.6667, 0.1667, 0.1685], ["Ga", 0.8333, 0.5, 0.1685], ["Ga", 0.0, 0.8333, 0.1685], ["Ga", 1.0, 0.3333, 0.1685], ["N", 0.0, 0.5, 0.1823], ["N", 0.1667, 0.8333, 0.1823], ["N", 0.0, 0.0, 0.1823], ["N", 0.1667, 0.3333, 0.1823], ["N", 0.3333, 0.6667, 0.1823], ["N", 0.3333, 0.1667, 0.1823], ["N", 0.5, 0.5, 0.1823], ["N", 0.6667, 0.8333, 0.1823], ["N", 0.5, 0.0, 0.1823], ["N", 0.6667, 0.3333, 0.1823], ["N", 0.8333, 0.6667, 0.1823], ["N", 0.8333, 0.1667, 0.1823], ["Ga", 0.0, 0.5, 0.2246], ["Ga", 0.1667, 0.8333, 0.2246], ["Ga", 0.0, 0.0, 0.2246], ["Ga", 0.1667, 0.3333, 0.2246], ["Ga", 0.3333, 0.6667, 0.2246], ["Ga", 0.3333, 0.1667, 0.2246], ["Ga", 0.5, 0.5, 0.2246], ["Ga", 0.6667, 0.8333, 0.2246], ["Ga", 0.5, 0.0, 0.2246], ["Ga", 0.6667, 0.3333, 0.2246], ["Ga", 0.8333, 0.6667, 0.2246], ["Ga", 0.8333, 0.1667, 0.2246], ["N", 0.1667, 0.6667, 0.2384], ["N", 0.3333, 1.0, 0.2384], ["N", 0.1667, 0.1667, 0.2384], ["N", 0.3333, 0.5, 0.2384], ["N", 0.5, 0.8333, 0.2384], ["N", 0.5, 0.3333, 0.2384], ["N", 0.6667, 0.6667, 0.2384], ["N", 0.8333, 1.0, 0.2384], ["N", 0.6667, 0.1667, 0.2384], ["N", 0.8333, 0.5, 0.2384], ["N", 0.0, 0.8333, 0.2384], ["N", 1.0, 0.3333, 0.2384], ["H", 0.3333, 1.0, 0.2605], ["H", 0.1667, 0.1667, 0.2605], ["H", 0.3333, 0.5, 0.2605], ["H", 0.5, 0.8333, 0.2605], ["H", 0.6667, 0.6667, 0.2605], ["H", 0.6667, 0.1667, 0.2605], ["H", 0.8333, 0.5, 0.2605], ["H", 0.0, 0.8333, 0.2605], ["H", 1.0, 0.3333, 0.2605], ["Zn", 0.6074, 0.5175, 0.734], ["O", 0.7996, 0.5375, 0.8007], ["O", 0.3427, 0.3463, 0.6899], ["Ti", 0.1771, 0.5185, 0.9384], ["O", 0.3367, 0.8387, 0.6885], ["O", 0.8341, 0.8409, 0.6915], ["O", 0.5924, 0.6233, 0.8082], ["O", 0.4989, 0.002, 0.6464], ["O", 0.8628, 0.0547, 0.7437], ["Zn", 0.1715, 0.1915, 0.668], ["O", 0.8337, 0.0204, 0.9149], ["O", 0.0282, 0.0559, 0.8487], ["Zn", 0.1346, 0.3521, 0.881], ["Zn", 0.5916, 0.7848, 0.7888], ["Zn", 0.9307, 0.7277, 0.8822], ["Ti", 0.347, 0.356, 0.7646], ["O", 0.7958, 0.5373, 0.907], ["O", 0.8421, 0.6712, 0.6501], ["O", 0.6006, 0.8222, 0.7477], ["Ti", 0.915, 0.9289, 0.8196], ["Ti", 0.0703, 0.568, 0.7284], ["Zn", 0.1748, 0.0948, 0.8769], ["Zn", 0.1761, 0.875, 0.7249], ["O", 0.0946, 0.5716, 0.8067], ["O", 0.0337, 0.0207, 0.9595], ["O", 0.1792, 0.5409, 0.8694], ["Zn", 0.8216, 0.0069, 0.6687], ["O", 0.0913, 0.7391, 0.7573], ["O", 0.149, 0.8313, 0.6475], ["O", 0.6621, 0.3173, 0.959], ["O", 0.1975, 0.3614, 0.9616], ["O", 0.6157, 0.4519, 0.8533], ["O", 0.0147, 0.527, 0.6466], ["Ti", 0.6559, 0.5557, 0.9312], ["O", 0.369, 0.814, 0.8613], ["O", 0.1639, 0.352, 0.6474], ["O", 0.1918, 0.2365, 0.7455], ["Zn", 0.8495, 0.4737, 0.942], ["O", 0.8078, 0.2491, 0.782], ["Ti", 0.493, 0.8449, 0.6714], ["O", 0.0485, 0.886, 0.9075], ["O", 0.6697, 0.7048, 0.9138], ["O", 0.9991, 0.9937, 0.6463], ["O", 0.4975, 0.0063, 0.9587], ["O", 0.0093, 0.1746, 0.6915], ["O", 0.2645, 0.8639, 0.8063], ["O", 0.7774, 0.6827, 0.7475], ["Ti", 0.4733, 0.1643, 0.7329], ["O", 0.756, 0.93, 0.8087], ["Zn", 0.6531, 0.0017, 0.7327], ["Ti", 0.4868, 0.3464, 0.6726], ["O", 0.0528, 0.6876, 0.6992], ["Ti", 0.0424, 0.523, 0.8446], ["O", 0.4826, 0.6845, 0.6906], ["Zn", 0.846, 0.1065, 0.7864], ["O", 0.3574, 0.1884, 0.9577], ["O", 0.3369, 0.0075, 0.7443], ["O", 0.3281, 0.6844, 0.6457], ["Zn", 0.8107, 0.4894, 0.6712], ["O", 0.8899, 0.1743, 0.9637], ["O", 0.8335, 0.7572, 0.8487], ["O", 0.4928, 0.3919, 0.9118], ["Zn", 0.9887, 0.3405, 0.6692], ["Zn", 0.3336, 0.0102, 0.6667], ["O", 0.4744, 0.1817, 0.6927], ["O", 0.9427, 0.8184, 0.7945], ["Ti", 0.7134, 0.5962, 0.8283], ["O", 0.0351, 0.329, 0.9164], ["O", 0.6516, 0.8344, 0.6467], ["Zn", 0.6747, 0.1825, 0.6695], ["Ti", 0.236, 0.7125, 0.7857], ["Zn", 0.8124, 0.3708, 0.8081], ["Ti", 0.1581, 0.9912, 0.935], ["Zn", 0.3953, 0.5568, 0.8207], ["O", 0.1878, 0.8569, 0.9598], ["O", 0.6679, 0.8498, 0.9622], ["O", 0.4437, 0.602, 0.862], ["O", 0.0207, 0.3662, 0.7365], ["O", 0.1334, 0.9674, 0.6942], ["O", 0.3075, 0.6693, 0.9626], ["Zn", 0.4469, 0.4278, 0.8715], ["Ti", 0.9924, 0.8561, 0.6705], ["O", 0.6282, 0.1541, 0.7388], ["O", 0.2143, 0.6771, 0.9155], ["O", 0.2693, 0.0154, 0.8584], ["O", 0.8947, 0.5104, 0.7469], ["O", 0.7907, 0.6161, 0.9606], ["Zn", 0.4209, 0.6739, 0.7305], ["Ti", 0.3381, 0.3556, 0.9355], ["O", 0.438, 0.5235, 0.7484], ["O", 0.8323, 0.1698, 0.6469], ["O", 0.3365, 0.9963, 0.9187], ["O", 0.4968, 0.4904, 0.9599], ["Ti", 0.6671, 0.864, 0.925], ["O", 0.2477, 0.6497, 0.7463], ["Zn", 0.7858, 0.8503, 0.7319], ["O", 0.6469, 0.3339, 0.6473], ["Ti", 0.0274, 0.2093, 0.7298], ["O", 0.3116, 0.492, 0.9156], ["O", 0.2549, 0.2939, 0.8617], ["O", 0.484, 0.8227, 0.9141], ["Ti", 0.335, 0.8449, 0.9359], ["O", 0.8321, 0.3455, 0.6922], ["O", 0.6468, 0.9906, 0.6908], ["Ti", 0.9821, 0.157, 0.9349], ["Zn", 0.6598, 0.6744, 0.6692], ["Zn", 0.8131, 0.3137, 0.7395], ["O", 0.4905, 0.3183, 0.7549], ["O", 0.1622, 0.5358, 0.6932], ["Ti", 0.126, 0.2358, 0.8266], ["O", 0.6104, 0.2178, 0.9049], ["O", 0.3271, 0.1736, 0.6469], ["O", 0.0139, 0.4963, 0.96], ["O", 0.0652, 0.7006, 0.857], ["Ti", 0.3606, 0.6795, 0.8832], ["Ti", 0.514, 0.1671, 0.9363], ["Ti", 0.1667, 0.6714, 0.6691], ["O", 0.1847, 0.175, 0.9176], ["Ti", 0.2413, 0.8585, 0.8455], ["O", 0.502, 0.5017, 0.6464], ["Ti", 0.9034, 0.6657, 0.7699], ["Zn", 0.7058, 0.3741, 0.8786], ["O", 0.0211, 0.1108, 0.7979], ["Zn", 0.3305, 0.5079, 0.6695], ["O", 0.6377, 0.4921, 0.694], ["O", 0.8537, 0.4123, 0.8498], ["O", 0.0427, 0.3281, 0.8373], ["O", 0.3885, 0.7019, 0.7979], ["O", 0.2927, 0.3677, 0.803]]}, "structure_after_r2scan": {"lattice_angstrom": [[9.567, 5.524, 0.0], [-9.567, 5.524, 0.0], [0.0, 0.0, 46.253]], "sites_fractional": [["Ga", 0.9986, 0.5015, 0.6062], ["Ga", 0.1622, 0.8313, 0.6067], ["Ga", 0.9974, 0.9987, 0.6052], ["Ga", 0.164, 0.3361, 0.6073], ["Ga", 0.3313, 0.6682, 0.6054], ["Ga", 0.3301, 0.1667, 0.6067], ["Ga", 0.4983, 0.499, 0.6064], ["Ga", 0.6627, 0.832, 0.6068], ["Ga", 0.4981, 0.9997, 0.6066], ["Ga", 0.6608, 0.3313, 0.6072], ["Ga", 0.8322, 0.6645, 0.6085], ["Ga", 0.8304, 0.166, 0.607], ["N", 0.1645, 0.6674, 0.5921], ["N", 0.3297, 0.9989, 0.5933], ["N", 0.1635, 0.168, 0.5931], ["N", 0.3321, 0.5009, 0.5929], ["N", 0.4984, 0.8338, 0.5923], ["N", 0.4961, 0.332, 0.5924], ["N", 0.6671, 0.6663, 0.5936], ["N", 0.8306, 0.999, 0.5929], ["N", 0.6643, 0.1668, 0.593], ["N", 0.8297, 0.4987, 0.5935], ["N", 0.996, 0.8308, 0.5928], ["N", 0.997, 0.3338, 0.593], ["Ga", 0.1664, 0.667, 0.5503], ["Ga", 0.3329, 0.9998, 0.5509], ["Ga", 0.1666, 0.1674, 0.5507], ["Ga", 0.3332, 0.5, 0.5507], ["Ga", 0.5, 0.8337, 0.5504], ["Ga", 0.4997, 0.3332, 0.5506], ["Ga", 0.6673, 0.6668, 0.5511], ["Ga", 0.8327, 1.0, 0.5507], ["Ga", 0.6665, 0.1669, 0.5508], ["Ga", 0.8327, 0.5, 0.5511], ["Ga", 0.9992, 0.8324, 0.5506], ["Ga", 0.9997, 0.3334, 0.5508], ["N", 0.0, 0.5, 0.5366], ["N", 0.1667, 0.8333, 0.5366], ["N", 0.0, 0.0, 0.5366], ["N", 0.1667, 0.3333, 0.5366], ["N", 0.3333, 0.6667, 0.5366], ["N", 0.3333, 0.1667, 0.5366], ["N", 0.5, 0.5, 0.5366], ["N", 0.6667, 0.8333, 0.5366], ["N", 0.5, 0.0, 0.5366], ["N", 0.6667, 0.3333, 0.5366], ["N", 0.8333, 0.6667, 0.5366], ["N", 0.8333, 0.1667, 0.5366], ["Ga", 0.0, 0.5, 0.4943], ["Ga", 0.1667, 0.8333, 0.4943], ["Ga", 0.0, 0.0, 0.4943], ["Ga", 0.1667, 0.3333, 0.4943], ["Ga", 0.3333, 0.6667, 0.4943], ["Ga", 0.3333, 0.1667, 0.4943], ["Ga", 0.5, 0.5, 0.4943], ["Ga", 0.6667, 0.8333, 0.4943], ["Ga", 0.5, 0.0, 0.4943], ["Ga", 0.6667, 0.3333, 0.4943], ["Ga", 0.8333, 0.6667, 0.4943], ["Ga", 0.8333, 0.1667, 0.4943], ["N", 0.1667, 0.6667, 0.4805], ["N", 0.3333, 1.0, 0.4805], ["N", 0.1667, 0.1667, 0.4805], ["N", 0.3333, 0.5, 0.4805], ["N", 0.5, 0.8333, 0.4805], ["N", 0.5, 0.3333, 0.4805], ["N", 0.6667, 0.6667, 0.4805], ["N", 0.8333, 1.0, 0.4805], ["N", 0.6667, 0.1667, 0.4805], ["N", 0.8333, 0.5, 0.4805], ["N", 0.0, 0.8333, 0.4805], ["N", 1.0, 0.3333, 0.4805], ["Ga", 0.1667, 0.6667, 0.4382], ["Ga", 0.3333, 1.0, 0.4382], ["Ga", 0.1667, 0.1667, 0.4382], ["Ga", 0.3333, 0.5, 0.4382], ["Ga", 0.5, 0.8333, 0.4382], ["Ga", 0.5, 0.3333, 0.4382], ["Ga", 0.6667, 0.6667, 0.4382], ["Ga", 0.8333, 1.0, 0.4382], ["Ga", 0.6667, 0.1667, 0.4382], ["Ga", 0.8333, 0.5, 0.4382], ["Ga", 0.0, 0.8333, 0.4382], ["Ga", 1.0, 0.3333, 0.4382], ["N", 0.0, 0.5, 0.4243], ["N", 0.1667, 0.8333, 0.4243], ["N", 0.0, 0.0, 0.4243], ["N", 0.1667, 0.3333, 0.4243], ["N", 0.3333, 0.6667, 0.4243], ["N", 0.3333, 0.1667, 0.4243], ["N", 0.5, 0.5, 0.4243], ["N", 0.6667, 0.8333, 0.4243], ["N", 0.5, 0.0, 0.4243], ["N", 0.6667, 0.3333, 0.4243], ["N", 0.8333, 0.6667, 0.4243], ["N", 0.8333, 0.1667, 0.4243], ["Ga", 0.0, 0.5, 0.382], ["Ga", 0.1667, 0.8333, 0.382], ["Ga", 0.0, 0.0, 0.382], ["Ga", 0.1667, 0.3333, 0.382], ["Ga", 0.3333, 0.6667, 0.382], ["Ga", 0.3333, 0.1667, 0.382], ["Ga", 0.5, 0.5, 0.382], ["Ga", 0.6667, 0.8333, 0.382], ["Ga", 0.5, 0.0, 0.382], ["Ga", 0.6667, 0.3333, 0.382], ["Ga", 0.8333, 0.6667, 0.382], ["Ga", 0.8333, 0.1667, 0.382], ["N", 0.1667, 0.6667, 0.3682], ["N", 0.3333, 1.0, 0.3682], ["N", 0.1667, 0.1667, 0.3682], ["N", 0.3333, 0.5, 0.3682], ["N", 0.5, 0.8333, 0.3682], ["N", 0.5, 0.3333, 0.3682], ["N", 0.6667, 0.6667, 0.3682], ["N", 0.8333, 1.0, 0.3682], ["N", 0.6667, 0.1667, 0.3682], ["N", 0.8333, 0.5, 0.3682], ["N", 0.0, 0.8333, 0.3682], ["N", 1.0, 0.3333, 0.3682], ["H", 0.3333, 1.0, 0.3461], ["H", 0.1667, 0.1667, 0.3461], ["H", 0.3333, 0.5, 0.3461], ["H", 0.5, 0.8333, 0.3461], ["H", 0.6667, 0.6667, 0.3461], ["H", 0.6667, 0.1667, 0.3461], ["H", 0.8333, 0.5, 0.3461], ["H", 0.0, 0.8333, 0.3461], ["H", 1.0, 0.3333, 0.3461], ["Ga", 0.0046, 0.4999, 0.0003], ["Ga", 0.1688, 0.834, 0.9997], ["Ga", 0.0033, 0.001, 0.999], ["Ga", 0.1711, 0.3351, 0.0011], ["Ga", 0.3344, 0.6671, 0.0015], ["Ga", 0.3384, 0.1694, 0.9986], ["Ga", 0.5021, 0.5006, 0.9998], ["Ga", 0.669, 0.8349, 0.0013], ["Ga", 0.5032, 0.0004, 0.9994], ["Ga", 0.6675, 0.3312, 0.9993], ["Ga", 0.8298, 0.6616, 0.999], ["Ga", 0.8402, 0.1673, 0.0011], ["N", 0.167, 0.6683, 0.0143], ["N", 0.3365, 0.0022, 0.0133], ["N", 0.1712, 0.1672, 0.0134], ["N", 0.3379, 0.5023, 0.0144], ["N", 0.5013, 0.8348, 0.014], ["N", 0.5034, 0.3342, 0.0136], ["N", 0.6675, 0.6666, 0.0138], ["N", 0.8379, 0.9993, 0.0143], ["N", 0.6707, 0.1657, 0.0132], ["N", 0.8354, 0.4974, 0.0131], ["N", 0.9987, 0.8304, 0.0123], ["N", 0.0054, 0.3357, 0.0147], ["Ga", 0.1663, 0.667, 0.0563], ["Ga", 0.3339, 0.0007, 0.0556], ["Ga", 0.1675, 0.1666, 0.0558], ["Ga", 0.3342, 0.5003, 0.0564], ["Ga", 0.5001, 0.834, 0.0562], ["Ga", 0.5002, 0.3332, 0.0558], ["Ga", 0.6667, 0.6663, 0.056], ["Ga", 0.8345, 1.0, 0.0563], ["Ga", 0.667, 0.1665, 0.0558], ["Ga", 0.8335, 0.4995, 0.0557], ["Ga", 0.9995, 0.8328, 0.0553], ["Ga", 0.0009, 0.334, 0.0565], ["N", 0.0, 0.5, 0.07], ["N", 0.1667, 0.8333, 0.07], ["N", 0.0, 0.0, 0.07], ["N", 0.1667, 0.3333, 0.07], ["N", 0.3333, 0.6667, 0.07], ["N", 0.3333, 0.1667, 0.07], ["N", 0.5, 0.5, 0.07], ["N", 0.6667, 0.8333, 0.07], ["N", 0.5, 0.0, 0.07], ["N", 0.6667, 0.3333, 0.07], ["N", 0.8333, 0.6667, 0.07], ["N", 0.8333, 0.1667, 0.07], ["Ga", 0.0, 0.5, 0.1123], ["Ga", 0.1667, 0.8333, 0.1123], ["Ga", 0.0, 0.0, 0.1123], ["Ga", 0.1667, 0.3333, 0.1123], ["Ga", 0.3333, 0.6667, 0.1123], ["Ga", 0.3333, 0.1667, 0.1123], ["Ga", 0.5, 0.5, 0.1123], ["Ga", 0.6667, 0.8333, 0.1123], ["Ga", 0.5, 0.0, 0.1123], ["Ga", 0.6667, 0.3333, 0.1123], ["Ga", 0.8333, 0.6667, 0.1123], ["Ga", 0.8333, 0.1667, 0.1123], ["N", 0.1667, 0.6667, 0.1261], ["N", 0.3333, 1.0, 0.1261], ["N", 0.1667, 0.1667, 0.1261], ["N", 0.3333, 0.5, 0.1261], ["N", 0.5, 0.8333, 0.1261], ["N", 0.5, 0.3333, 0.1261], ["N", 0.6667, 0.6667, 0.1261], ["N", 0.8333, 1.0, 0.1261], ["N", 0.6667, 0.1667, 0.1261], ["N", 0.8333, 0.5, 0.1261], ["N", 0.0, 0.8333, 0.1261], ["N", 1.0, 0.3333, 0.1261], ["Ga", 0.1667, 0.6667, 0.1685], ["Ga", 0.3333, 1.0, 0.1685], ["Ga", 0.1667, 0.1667, 0.1685], ["Ga", 0.3333, 0.5, 0.1685], ["Ga", 0.5, 0.8333, 0.1685], ["Ga", 0.5, 0.3333, 0.1685], ["Ga", 0.6667, 0.6667, 0.1685], ["Ga", 0.8333, 1.0, 0.1685], ["Ga", 0.6667, 0.1667, 0.1685], ["Ga", 0.8333, 0.5, 0.1685], ["Ga", 0.0, 0.8333, 0.1685], ["Ga", 1.0, 0.3333, 0.1685], ["N", 0.0, 0.5, 0.1823], ["N", 0.1667, 0.8333, 0.1823], ["N", 0.0, 0.0, 0.1823], ["N", 0.1667, 0.3333, 0.1823], ["N", 0.3333, 0.6667, 0.1823], ["N", 0.3333, 0.1667, 0.1823], ["N", 0.5, 0.5, 0.1823], ["N", 0.6667, 0.8333, 0.1823], ["N", 0.5, 0.0, 0.1823], ["N", 0.6667, 0.3333, 0.1823], ["N", 0.8333, 0.6667, 0.1823], ["N", 0.8333, 0.1667, 0.1823], ["Ga", 0.0, 0.5, 0.2246], ["Ga", 0.1667, 0.8333, 0.2246], ["Ga", 0.0, 0.0, 0.2246], ["Ga", 0.1667, 0.3333, 0.2246], ["Ga", 0.3333, 0.6667, 0.2246], ["Ga", 0.3333, 0.1667, 0.2246], ["Ga", 0.5, 0.5, 0.2246], ["Ga", 0.6667, 0.8333, 0.2246], ["Ga", 0.5, 0.0, 0.2246], ["Ga", 0.6667, 0.3333, 0.2246], ["Ga", 0.8333, 0.6667, 0.2246], ["Ga", 0.8333, 0.1667, 0.2246], ["N", 0.1667, 0.6667, 0.2384], ["N", 0.3333, 1.0, 0.2384], ["N", 0.1667, 0.1667, 0.2384], ["N", 0.3333, 0.5, 0.2384], ["N", 0.5, 0.8333, 0.2384], ["N", 0.5, 0.3333, 0.2384], ["N", 0.6667, 0.6667, 0.2384], ["N", 0.8333, 1.0, 0.2384], ["N", 0.6667, 0.1667, 0.2384], ["N", 0.8333, 0.5, 0.2384], ["N", 0.0, 0.8333, 0.2384], ["N", 1.0, 0.3333, 0.2384], ["H", 0.3333, 1.0, 0.2605], ["H", 0.1667, 0.1667, 0.2605], ["H", 0.3333, 0.5, 0.2605], ["H", 0.5, 0.8333, 0.2605], ["H", 0.6667, 0.6667, 0.2605], ["H", 0.6667, 0.1667, 0.2605], ["H", 0.8333, 0.5, 0.2605], ["H", 0.0, 0.8333, 0.2605], ["H", 1.0, 0.3333, 0.2605], ["Zn", 0.606, 0.5015, 0.7344], ["O", 0.7988, 0.5227, 0.8007], ["O", 0.3389, 0.3373, 0.6897], ["Ti", 0.1763, 0.5134, 0.9382], ["O", 0.3321, 0.8296, 0.6885], ["O", 0.831, 0.8325, 0.6913], ["O", 0.5905, 0.6083, 0.8075], ["O", 0.4954, 0.9955, 0.6466], ["O", 0.8608, 0.0396, 0.7436], ["Zn", 0.1682, 0.1835, 0.6675], ["O", 0.8333, 0.0145, 0.9145], ["O", 0.0281, 0.0437, 0.8485], ["Zn", 0.1286, 0.3389, 0.8799], ["Zn", 0.589, 0.7711, 0.7889], ["Zn", 0.9318, 0.7246, 0.882], ["Ti", 0.3441, 0.3398, 0.7641], ["O", 0.794, 0.5326, 0.9069], ["O", 0.8415, 0.6662, 0.6498], ["O", 0.5995, 0.8072, 0.7476], ["Ti", 0.912, 0.915, 0.8197], ["Ti", 0.0706, 0.5518, 0.7279], ["Zn", 0.1736, 0.0833, 0.8771], ["Zn", 0.175, 0.8574, 0.724], ["O", 0.0908, 0.56, 0.8069], ["O", 0.0331, 0.0187, 0.9593], ["O", 0.1777, 0.5308, 0.8697], ["Zn", 0.8176, 0.9989, 0.6689], ["O", 0.0918, 0.7285, 0.758], ["O", 0.1458, 0.8219, 0.6472], ["O", 0.6607, 0.3141, 0.9589], ["O", 0.1968, 0.357, 0.9614], ["O", 0.6136, 0.4397, 0.8526], ["O", 0.0127, 0.5214, 0.6462], ["Ti", 0.6546, 0.5522, 0.9309], ["O", 0.3697, 0.8037, 0.8609], ["O", 0.1605, 0.3447, 0.6472], ["O", 0.1906, 0.22, 0.7446], ["Zn", 0.8477, 0.4712, 0.9423], ["O", 0.8064, 0.2357, 0.7823], ["Ti", 0.4892, 0.8375, 0.6718], ["O", 0.0517, 0.8855, 0.9069], ["O", 0.6672, 0.7, 0.9129], ["O", 0.9984, 0.988, 0.6459], ["O", 0.4969, 0.0015, 0.9587], ["O", 0.0052, 0.1621, 0.6911], ["O", 0.2649, 0.8525, 0.8064], ["O", 0.7778, 0.6669, 0.7469], ["Ti", 0.4729, 0.1505, 0.7325], ["O", 0.7535, 0.9157, 0.8085], ["Zn", 0.6533, 0.9876, 0.7328], ["Ti", 0.4838, 0.3394, 0.6725], ["O", 0.0526, 0.6742, 0.6998], ["Ti", 0.0419, 0.5166, 0.8451], ["O", 0.4774, 0.6747, 0.6902], ["Zn", 0.8454, 0.0935, 0.7866], ["O", 0.3557, 0.1829, 0.9577], ["O", 0.3361, 0.9922, 0.7431], ["O", 0.324, 0.6789, 0.6455], ["Zn", 0.8068, 0.4824, 0.6713], ["O", 0.8853, 0.1705, 0.9631], ["O", 0.8316, 0.7457, 0.8485], ["O", 0.4926, 0.3899, 0.9115], ["Zn", 0.9851, 0.3318, 0.6693], ["Zn", 0.328, 0.0024, 0.6672], ["O", 0.4745, 0.1744, 0.6925], ["O", 0.9362, 0.8023, 0.7947], ["Ti", 0.7134, 0.5842, 0.8277], ["O", 0.0362, 0.3224, 0.916], ["O", 0.6494, 0.828, 0.6466], ["Zn", 0.67, 0.1753, 0.6696], ["Ti", 0.2328, 0.7001, 0.7857], ["Zn", 0.814, 0.3572, 0.8089], ["Ti", 0.1603, 0.9885, 0.9351], ["Zn", 0.3929, 0.5421, 0.82], ["O", 0.186, 0.8538, 0.9596], ["O", 0.6669, 0.8433, 0.962], ["O", 0.4409, 0.5908, 0.8614], ["O", 0.0181, 0.3501, 0.7358], ["O", 0.1323, 0.9549, 0.6935], ["O", 0.3077, 0.6658, 0.9623], ["Zn", 0.4456, 0.4172, 0.8708], ["Ti", 0.9879, 0.8493, 0.6699], ["O", 0.6288, 0.1412, 0.738], ["O", 0.215, 0.6718, 0.9152], ["O", 0.2718, 0.0092, 0.8575], ["O", 0.8962, 0.4971, 0.7468], ["O", 0.7906, 0.6135, 0.9602], ["Zn", 0.4194, 0.6596, 0.7306], ["Ti", 0.3378, 0.3522, 0.9353], ["O", 0.434, 0.507, 0.7478], ["O", 0.8284, 0.1622, 0.6468], ["O", 0.3368, 0.992, 0.9187], ["O", 0.4968, 0.4867, 0.9596], ["Ti", 0.6663, 0.8588, 0.9248], ["O", 0.2455, 0.6363, 0.7459], ["Zn", 0.7847, 0.8349, 0.7323], ["O", 0.6437, 0.3284, 0.647], ["Ti", 0.0247, 0.1932, 0.7295], ["O", 0.3117, 0.4885, 0.9155], ["O", 0.2526, 0.2832, 0.8613], ["O", 0.484, 0.8182, 0.914], ["Ti", 0.3364, 0.8397, 0.9355], ["O", 0.8299, 0.3384, 0.6916], ["O", 0.6428, 0.9809, 0.6908], ["Ti", 0.9798, 0.151, 0.935], ["Zn", 0.6543, 0.6663, 0.6695], ["Zn", 0.8116, 0.3007, 0.7401], ["O", 0.4895, 0.3045, 0.7543], ["O", 0.1584, 0.5219, 0.6923], ["Ti", 0.1239, 0.2225, 0.8264], ["O", 0.6078, 0.2114, 0.9049], ["O", 0.3242, 0.1669, 0.6467], ["O", 0.0133, 0.4925, 0.9596], ["O", 0.0661, 0.6947, 0.8569], ["Ti", 0.3602, 0.669, 0.8831], ["Ti", 0.5129, 0.1623, 0.9366], ["Ti", 0.163, 0.6624, 0.6685], ["O", 0.1874, 0.1713, 0.9174], ["Ti", 0.2436, 0.8506, 0.8455], ["O", 0.4987, 0.4945, 0.6463], ["Ti", 0.9035, 0.6507, 0.7698], ["Zn", 0.7055, 0.3681, 0.8789], ["O", 0.0206, 0.0976, 0.7976], ["Zn", 0.324, 0.4981, 0.6701], ["O", 0.6351, 0.4848, 0.6937], ["O", 0.854, 0.4044, 0.8503], ["O", 0.0413, 0.3166, 0.8371], ["O", 0.3852, 0.6871, 0.7971], ["O", 0.2899, 0.3525, 0.8023]]}, "definitions": "The barrier for holes is the channel's valence edge less the insulator's, and that for electrons is the insulator's conduction edge less the channel's. By our own rule, the glass's valence edge passes over one filled level for every 20 anions, which in oxides usually puts it 0.2 to 0.7 eV under the highest, and with nitrogen can put it further. Its conduction edge passes over up to as many empty levels that are spread over fewer than ten atoms.", "run_times": ["r²SCAN and HSE06 on the channel's crystal (4 atoms): 11 s on 16 vCPUs (Intel Xeon).", "melt, quench and vibrations of the glass with PET-MAD, 6 runs (115 atoms): 2,276 to 3,147 s each on 4 vCPUs (AMD EPYC).", "r²SCAN relaxation of the glass in the DFT code, 6 runs (115 atoms): 285 to 706 s each on 16 vCPUs (AMD EPYC, Intel Xeon).", "levels of the glass in the DFT code, once with HSE06 and twice with dielectric-dependent PBE0, 6 runs (115 atoms): 351 to 687 s each on 16 vCPUs (AMD EPYC, Intel Xeon).", "melt and quench of the insulator on the channel with PET-MAD, 10 runs (297 atoms): 748 to 1,887 s each on 16 vCPUs (AMD EPYC, Intel Xeon).", "r²SCAN relaxation of the stack in the DFT code, 10 runs (387 atoms): 408 to 1,286 s each on 16 vCPUs (Intel Xeon)."]}